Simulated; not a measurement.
{"formula": "InSb", "space_group": "F-43m", "property": "the electronic and static permittivities, Born charges and optical vibrations at Γ", "method": {"name": "the dielectric response, starting from the crystal as relaxed in r²SCAN0", "program": "our DFT code", "as_run": ["Our DFT code calculated the response to a field and the vibrations at Γ by perturbation theory in r²SCAN0, for the relaxed crystal."], "in_general": "Perturbation theory gives the electronic permittivity and, except in most magnets, the Born charges. Where it can't take the ground state's functional, another stands in. Harmonic vibrations give the ions' part. Against measurements, r²SCAN's electronic permittivity was typically 5% off (HSE06's 2%), at worst 31% high or 66% low, and the top frequency 3%. Across 120 crystals, r²SCAN's static permittivity was typically 4% off below 20, and 21% above. Our DFT code gives the electrons' response and force constants. A repeat uses VASP. Our own scripts take slopes where runs give only forces or Berry phases, impose symmetry and sum rules, find the modes, and apply Gonze and Lee's formulas."}, "notes": ["Our DFT code calculated the response to a field and the vibrations at Γ by perturbation theory in r²SCAN0, for the relaxed crystal."], "caution": "Some of these results are doubtful; see the notes after them.", "values": {"electronic_permittivity": null, "static_permittivity": null, "refractive_index": null, "birefringence": null, "lowest_optical_vibration_at_Γ_in_cm⁻¹": null, "highest_vibration_at_Γ_without_the_longitudinal_shift_in_cm⁻¹": null, "highest_vibration_at_Γ_with_the_longitudinal_shift_in_cm⁻¹": null}, "structure": {"cell": {"a": 6.502}, "sites": [["In", "4a", 0, 0, 0], ["Sb", "4c", 0.25, 0.25, 0.25]], "relaxed_in": "r²SCAN0", "starting_structure": "a measured one from the Crystallography Open Database"}, "notes_on_the_results": {"notes": ["This tool's values are printed only as calculated, and are too unsure to count as results. The response to a field didn't converge with the k-points of our usual mesh, nor with those of a finer one.", "Electronic permittivity ε∞, with the ions held: 11.55. Well below the gap and above the vibrations, the mean gives a refractive index of 3.399.", "Born charges in e, as means over directions: In +2.31, Sb −2.31.", "Static permittivity, with the ions free and the cell held: 13.5. The ions' part comes from the vibration at 183 cm⁻¹, whose kinetic energy is 51% In and 49% Sb.", "Optical vibrations at Γ, without the longitudinal shift, in cm⁻¹: 183* (×3). Those marked * are infrared-active. With the field that a long polar wave brings, the highest frequency in any direction is 197 cm⁻¹."], "on_the_method": {"caveats": ["This tool's values are printed only as calculated, and are too unsure to count as results."]}}, "run_times": {"this_calculation": ["Our DFT code, r²SCAN0 DFPT Γ-point phonons with their ground state (2 atoms, 8×8×8 k-mesh): 45 s on 32 vCPUs (AMD EPYC).", "Our DFT code, r²SCAN0 single point (2 atoms, 5×5×5 k-mesh): 6 s on 16 vCPUs (Intel Xeon).", "Our DFT code, r²SCAN0 DFPT permittivity and Born charges with their ground state (2 atoms, 5×5×5 k-mesh): 18 s on 16 vCPUs (Intel Xeon).", "Our DFT code, r²SCAN0 DFPT permittivity and Born charges with their ground state (2 atoms, 432 k-points): 40 s on 32 vCPUs (AMD EPYC).", "Together these used 52 vCPU-minutes."]}}